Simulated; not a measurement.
{"formula": "K2Si4O9", "space_group": "P6_3/m", "property": "relaxed structure and ground state", "method": {"name": "PBEsol", "program": "VASP 6.6.1", "in_general": "The crystal is relaxed with density functional theory in VASP, a plane-wave PAW code, using PBEsol, a GGA functional, with spin. DFT starts from a learned potential's guess (PET-MAD or PET-OMat) where that lies near the starting structure, and from the starting structure too where the guess goes far. A few collinear magnetic orders are tried wherever a moment survives, and the relaxation keeps the starting symmetry unless such an order lowers it. All this is at 0 K, for perfectly ordered crystals, without zero-point energy, spin–orbit coupling, a Hubbard U or long-range dispersion forces. VASP gives the energies, forces and stresses, and our own optimiser moves the atoms and the cell, with the stress corrected for the finite cutoff."}, "structure": {"cell": {"a": 6.615, "c": 9.574}, "sites": [["K", "4f", "1/3", "2/3", 0.0568], ["Si", "2b", 0, 0, 0], ["Si", "6h", 0.3644, 0.1299, 0.25], ["O", "6h", 0.4889, 0.4177, 0.25], ["O", "12i", 0.0185, 0.787, 0.6055]], "relaxed_in": "PBEsol", "starting_structure": "a measured one from the Crystallography Open Database", "before_relaxation": {"space_group": "P6_3/m", "cell": {"a": 6.612, "c": 9.51}, "sites": [["K", "4f", "1/3", "2/3", 0.0578], ["Si", "2b", 0, 0, 0], ["Si", "6h", 0.3653, 0.1319, 0.25], ["O", "6h", 0.4915, 0.4181, 0.25], ["O", "12i", 0.023, 0.7909, 0.6061]]}}, "values": {"volume_Å3_per_atom": 12.1, "density_g_per_cm3": 3.06, "formation_energy_eV_per_atom": -2.707, "band_gap_eV": 4.72, "least_direct_gap_eV": 5.02, "magnetic_order": "none"}, "measured": ["Measured at an unlisted temperature: a = 6.612 Å and c = 9.510 Å (Swanson and Prewitt, American Mineralogist 68, 581, 1983; COD 9000877). That crystal was made under high pressure. The relaxed volume is 0.8% larger. In the measured cell, the relaxed fractional coordinates put every atom within 0.03 Å of its measured place."], "notes_on_the_results": {"notes": ["Relaxed K₂Si₄O₉: space group P6_3/m, 30 atoms in the primitive cell, 12.10 Å³ per atom, 3.06 g/cm³", "Neighbours: K has 12 O at 2.77 to 3.31 Å. Si1 has 6 O at 1.79 Å [SiO₆ octahedron]. Si2 has 4 O (2 at 1.61, 1 at 1.65 and 1 at 1.67 Å) [SiO₄ tetrahedron, angles 103 to 119°]. O1 has 2 Si at 1.65 and 1.67 Å (134° apart) and 4 K (2 at 2.98 and 2 at 3.31 Å). O2 has 2 Si at 1.61 and 1.79 Å (141° apart) and 2 K at 2.77 and 3.01 Å. The shortest Si–Si distance is 3.06 Å, K–Si 3.43 Å and K–K 3.70 Å.", "Formation energy: −2.707 eV per atom, from bcc K (space group Im-3m), Si (space group Fd-3m) and O₂ molecules.", "Magnetism: no moments survive from a start with parallel spins.", "Band gap (PBEsol): 4.72 eV, indirect, from M to Γ. The least direct gap is 5.02 eV, at Γ."]}, "run_times": {"this_calculation": ["The learned potential PET-MAD, first guess at the structure, which DFT may not use (30 atoms): 11 s on 4 vCPUs (AMD EPYC).", "VASP, PBEsol single point, 2 runs (30 atoms): 59 s (100 k-points) and 89 s (18 k-points, spin-polarised, light settings) on 32 vCPUs (AMD EPYC).", "The learned potential PET-OMat, finite-difference Hessian to precondition DFT's relaxation (30 atoms): 12 s on 4 vCPUs (Intel Xeon).", "VASP, PBEsol relaxation (30 atoms, 18 k-points, 4 steps): 98 s on 32 vCPUs (Intel Xeon).", "VASP, PBEsol single point with band energies (30 atoms, 48 k-points, bands at 84 k-points): 4.2 min on 32 vCPUs (AMD EPYC).", "Together these used 4.5 vCPU-hours."]}}